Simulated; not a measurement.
{"formula": "Pd8Ga", "space_group": "I4/mmm", "property": "optical response and colour of a metal", "method": {"name": "r²SCAN", "program": "dft", "known_error": "In our tests on 21 metals, its reflectance near 633 nm missed the measured one by 4 percentage points in the median, but by 19 to 28 in copper, TiN and AuAl₂, and in an earlier test by 38 in VN."}, "notes": ["The spectrum is that of independent particles, without local fields or spin–orbit coupling. The free electrons' damping isn't calculated, but taken as 0.1 eV. The transitions between bands are smeared by 0.1 eV, and their lifetimes, which would smooth peaks and dips, are left out.", "A reflectance is a flat surface's at normal incidence, and the colour is that of its mirror reflection in daylight. They and ε are means over polarisations. The film is free-standing and has that mean ε, and the sunlight is AM1.5G. The sphere is far smaller than the wavelength, and a value for a range is a mean over photon energy.", "The lowest plasmon is taken as the first energy at which ε₁ rises through zero with an ε₂ under 2, or under 5 if that zero is sharp."], "caution": "The crystal's structure or ground state is in some doubt; see the notes after the results.", "structure": {"cell": {"a": 9.546, "c": 2.942}, "sites": [["Pd", "8h", 0.3423, 0.3423, 0], ["Pd", "8i", 0.3343, 0, 0], ["Ga", "2a", 0, 0, 0]], "relaxed_in": "r²SCAN", "starting_structure": "a calculated one from the Alexandria database"}, "values": {"unscreened_plasma_energy_of_free_electrons_eV": 5.56, "least_unscreened_plasma_energy_over_polarisations_eV": 5.39, "polarisation_of_plasmon_and_onset": "none, as they are those of the mean ε", "lowest_plasmon_eV": null, "interband_onset_eV": null, "reflectance_percent": {"450 nm": 61, "550 nm": 65, "633 nm": 67, "650 nm": 67}, "permittivity_at_633_nm": {"ε1": -11, "ε2": 18}, "interband_ε2": {"0.5 eV": 103, "0.75 eV": 51, "1 eV": 35, "1.25 eV": 28, "1.5 eV": 23, "2 eV": 18, "3 eV": 9.6, "5 eV": 5.1}, "plasmonic_quality_−ε1/ε2_at_633_nm": 0.62, "colour_CIELAB": {"L*": 84, "a*": 0, "b*": 3, "C*": 3}, "sunlight_absorbed_by_an_opaque_piece_percent": 29, "daylight_through_a_10_nm_film_percent": 25, "width_of_hyperbolic_range_eV": 0.0, "absorption_of_a_small_sphere_in_water_um2_per_um3": {"400 to 700 nm": 18, "700 to 1350 nm": 3.9}, "mean_interband_ε2_from_800_to_2500_nm": 42}, "ground_state": {"method": "r²SCAN", "program": "dft", "energy_above_hull_meV_per_atom": 45, "magnetic_order": "none"}, "notes_on_the_results": {"notes": ["The free electrons' plasma energy is 5.56 eV (5.4 across c and 5.9 along c). The mean ε₁ first rises through zero at 7.35 eV, but with an ε₂ of 2.9 that is too damped to count as a plasmon. With such a loss a zero counts only if its width is under a fifth of its energy, and this one's width is more than that energy. The mean ε has no plasmon up to 24 eV.", "The mean ε₂ of the transitions between bands is already over 1 at 0.3 eV, the lowest energy that is looked at, so no onset is given.", "The absorption of a small sphere of it in water has no strong, clear peak between 0.5 and 5 eV, but rises to 88 μm² per μm³ by 5 eV. The sphere's plasmon needs ε₁ near −3.5 and a small ε₂.", "From 7.30 eV to 7.45 eV, ε₁ is negative for one polarisation and positive for another. But to count as hyperbolic it has to be larger in size than ε₂ in both, and no such range is 0.05 eV wide. Within that stretch it comes nearest at 7.33 eV, where ε is −0.06 + 2.9i across c and 0.08 + 2.8i along c.", "The remaining notes are on the crystal's structure and ground state.", "Started from a learned potential's guess instead, DFT relaxes the crystal into another form, with space group I4/mmm and 14.77 Å³ per atom, which is 33 meV per atom lower.", "Another structure of this formula, one from OQMD in space group I4/mmm too, with much the same sites, lies 33 meV per atom below the crystal."]}, "run_times": {"this_property": ["r²SCAN single point with independent-particle optics (9 atoms, 648 k-points, 164 bands, k·p interpolation between the k-points): 3.1 min on 4 vCPUs (Intel Xeon)."]}}